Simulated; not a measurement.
{"step": "Rh(acac)3* → Rh(CH3C(O)CHC(CH2)O)(acac)2* + H*", "covered_by": "H*, 8 in the cell, or 5.1 a nm²", "abbreviations": {"acac": "acetylacetonate, C5H7O2"}, "face": "Rh(111)", "about": "Part of a network of reactions for the thermal atomic layer deposition of Rh on itself. The slab was cut from the crystal at rev-vdW-DF2's lattice (a = 3.811 Å), and is 6.6 Å thick, with its lowest 50% of atoms held. In rev-vdW-DF2's tests of this slab with Cl, CO and an adatom, a finer k-mesh than the energies' moved an energy of adsorption by up to 0.01 eV (0.6%), a wider cell (where the site was the same) by 0.04 eV (2.1%), and more held layers by 0.06 eV (3.0%), where the percentages are of those energies' mean size. The clean slab has no moment in rev-vdW-DF2, but r²SCAN+rVV10 has a magnetic state that is 3 meV an atom lower, which isn't used.", "method": "Plane-wave PAW DFT in our DFT code. rev-vdW-DF2 made the structures and vibrations, from starts that learned potentials proposed, and r²SCAN+rVV10, optB88-vdW and RPBE are single points on those structures. optB88-vdW is close kin to rev-vdW-DF2, so their agreement shows little. RPBE has no dispersion, so it binds large fragments too weakly, to the slab and to each other. A star marks what is adsorbed. Energies are electronic, with no zero-point energy unless they say so. PET-MAD ran with D3 dispersion. The slab is Rh100, with its lowest 50 atoms held, in a cell of 1.57 nm² by 27.5 Å, with a dipole correction. Its k-mesh is 2×2 shifted for structures and 3×3 for energies, which are extrapolated from a Gaussian smearing of 0.2 eV. Each energy had a search for lower electronic states. rev-vdW-DF2's also tested for a magnet, and the other methods have spin only where it found one. In a bond or a structure the slab's atoms are marked (s) and the layer's (l), and z is from the slab's highest atom under the layer alone. Atoms count as bonded within 1.22 times the sum of their covalent radii plus 0.1 Å, and hollows of different stacking aren't told apart. Wavenumbers are with the slab held still, so by the reduced mass the stretch of a bond to one of its atoms is too low, by up to about half where that atom is much the lighter. The layer is held still too, so the stretch of a heavy atom's bond to one of its light atoms can be several times too low. The layer's copies are spectators, and whatever the equation names is added to them. Every structure has that same count, which stay whole on the slab but are arranged anew, and its energy is taken against the layer alone, as its own search arranged it, which needn't be the lowest way. What is added can squeeze the spectators into the rest of a small cell, which can cost more than on a wide face at this coverage. Only a metal atom that is added, bare or in a complex, may bond to spectators, and not if one of its ligands is their like. Any other bond to one counts as another species, and so as another step. Whether such a layer would form, or last at a process's temperature, isn't tested here. Each reactant and product is at its lowest found, in a cell of its own with the whole layer. But Rh(acac)3* was sought by landing the free molecule, so a lower form may lie behind a barrier. A path may pass through such a form, and the values still count from the given one.", "the_layer_alone_in_rev-vdW-DF2": {"copies_by_their_bonds": {"H to 3 Rh": 8}}, "search": "The learned potential PET-MAD began 18 scans and 40 guesses with the bonds half made, tried tops in 64 further arrangements of the spectators, and refined the lowest. DFT tried 3 of its lowest paths, and a lower one may exist. Moves between sites, of the spectators too, are taken to be faster than the step.", "known_errors": ["Against 15 barriers of small molecules on Ru, Rh, Ir and NiAl, derived from measurements (three are those of functionals that match molecular beams, one of them RPBE), the mean absolute error was 0.41 eV (46% of the mean size) in rev-vdW-DF2, 0.50 (55%) in r²SCAN+rVV10, 0.35 (39%) in optB88-vdW and 0.16 (18%) in RPBE. On average rev-vdW-DF2 put the 7 from the gas 0.56 eV (77%) too low, the 5 splittings on the surface 0.29 eV (31%) too low and the 3 recombinations 0.28 eV (22%) too high. In rev-vdW-DF2, 29 differences between them of over 0.2 eV (0.87 on average) were 58% off, and 86% had the right sign. So rev-vdW-DF2 missed our pass mark (0.2 eV and 25%, with differences under 50% off and 85% right in sign). RPBE met it. Trends between faces are barely tested. No measured case had a halogen, a precursor or a large ligand, or was on Mo or a silicide.", "In all 26 whole reactions that were checked against tabulated enthalpies (of metal halides, carbonyls and RuO₄), all four methods put the way from the gaseous precursor to the film too far uphill, by a mean 1.6 to 1.9 eV a molecule (47% to 57% of the mean size). Their spread doesn't show this error, and how it's shared among the steps is unknown.", "That check is of clean faces. Among spectators only two values were checked, water's binding among O on Ru and CO's barrier to burning among O on Rh (with 0.44 of a layer, against the measured 0.5), and the mean absolute error was 0.18 eV (20% of the mean size) in rev-vdW-DF2, 0.33 (37%) in r²SCAN+rVV10, 0.18 (21%) in optB88-vdW and 0.27 (30%) in RPBE. These are too few for a pass.", "A lower arrangement may exist. A fragment that is no step's reactant has seldom had such a start.", "Of 161 random states and tops on covered faces, a search twice as long from another seed found one lower by over 0.1 eV for 29 (18%), by 1.12 eV at most, and only a higher one for 25. It found one for 1 of the 2 that had none.", "In 14 random cases with no spin in the narrower cells, VASP's r²SCAN+rVV10 gave the saddles' heights over their two ends within 0.008 eV of this program's on average (1.0% of their mean size), and 0.04 eV at worst."], "outcome": "The top is a saddle that was converged on DFT's forces, with a negative curvature along its mode. DFT relaxations from its two sides gave the structures before and after it. Those could stop at 0.05 eV/Å, so either may be a shelf and no true minimum.", "top_above_the_reactants_eV": {"covered": {"rev-vdW-DF2": 0.43, "r²SCAN+rVV10": 0.38, "optB88-vdW": 0.55, "RPBE": 0.54, "range": "0.17 eV, 36% of their mean size (0.17 eV without RPBE)"}, "clean": {"rev-vdW-DF2": 0.39, "r²SCAN+rVV10": 0.33, "optB88-vdW": 0.5, "RPBE": 0.5}}, "top_above_the_free_molecule_eV": {"covered": {"rev-vdW-DF2": -1.91, "r²SCAN+rVV10": -2.82, "optB88-vdW": -1.88, "RPBE": 2.29, "range": "5.11 eV, 230% of their mean size (0.94 eV without RPBE)", "signs": "differ, but only by RPBE's"}, "clean": {"rev-vdW-DF2": -2.05, "r²SCAN+rVV10": -2.94, "optB88-vdW": -2.02, "RPBE": 2.06}}, "rise_of_the_top_from_the_clean_face_eV": {"rev-vdW-DF2": 0.14, "r²SCAN+rVV10": 0.12, "optB88-vdW": 0.14, "RPBE": 0.23, "range": "0.11 eV, 70% of their mean size (0.02 eV without RPBE)", "signs": "agree"}, "rates": {"about": "By transition-state theory, at kT/h over the highest in free energy of the top and the two sides, with no tunnelling, diffusion or count of equivalent paths. Where two fragments meet, a constant is per site, and is to be multiplied by both coverages. The adsorbate's atoms vibrate harmonically on a rigid slab, with imaginary modes and those under 50 cm⁻¹ raised to that, which understates the entropy of what is loosely bound. They leave out the layer's own vibrations and the entropy of its arrangements. The products apart have no energy here, so no rise to them is counted.", "°C": [200, 300, 400], "forward": {"rev-vdW-DF2_zero_point_change_to_the_top_eV": -0.13, "rev-vdW-DF2_prefactor_over_the_top_at_300_°C_per_s": "2.7e+12", "log10_rate_constant_per_s": {"rev-vdW-DF2": [9.2, 9.8, 10.2], "r²SCAN+rVV10": [9.8, 10.3, 10.6], "optB88-vdW": [8.0, 8.8, 9.4], "RPBE": [8.1, 8.9, 9.4], "range": [1.8, 1.5, 1.2], "range_without_RPBE": [1.8, 1.5, 1.2]}}, "from_the_gas": {"about": "Of an ideal gas that is trapped at every collision, and then either leaves or takes this step, on 15 sites a nm². It assumes a free way to where the path begins, which may be a ready hole in the layer, so the real chance may be orders of magnitude lower.", "collisions_per_site_and_s_at_10_Pa": [4000.0, 3700.0, 3400.0], "log10_chance_per_collision_if_the_way_in_is_free": {"rev-vdW-DF2": [0.0, 0.0, 0.0], "r²SCAN+rVV10": [0.0, 0.0, 0.0], "optB88-vdW": [0.0, 0.0, 0.0], "RPBE": [-32.8, -28.8, -26.0], "range": [32.8, 28.8, 26.0], "range_without_RPBE": [0.0, 0.0, 0.0]}}}, "in_rev-vdW-DF2": {"apart": {"Rh(acac)3*": "C to 1 Rh (×5); O to 1 Rh (×3)", "H*": "H to 3 Rh"}, "along_the_path": {"before": {"eV_against_the_top_on_the_structures_mesh": -0.41, "parting_C11–H12_Å": 1.1, "bonded": "C to 1 Rh (×5); O to 1 Rh (×3)"}, "top": {"eV_against_the_top_on_the_structures_mesh": 0.0, "parting_C11–H12_Å": 1.39, "bonded": "C to 1 Rh (×6); H to 1 Rh; O to 1 Rh (×3)"}, "after": {"eV_against_the_top_on_the_structures_mesh": -0.49, "parting_C11–H12_Å": 2.28, "bonded": "C to 1 Rh (×6); H to 3 Rh; O to 1 Rh (×3)"}}, "at_the_top": {"bonds_to_the_slab_Å": {"C8–Rh(s)": [2.2], "C10–Rh(s)": [2.22], "C11–Rh(s)": [2.25], "H12–Rh(s)": [1.75], "O15–Rh(s)": [2.09], "C34–Rh(s)": [2.16], "O35–Rh(s)": [2.09], "C36–Rh(s)": [2.16], "C38–Rh(s)": [2.19], "O43–Rh(s)": [2.18]}, "own_bonds_Å": {"C2–C6": 1.5, "Rh1–O7": 2.04, "C6–O7": 1.27, "C6–C8": 1.45, "C8–C10": 1.47, "C10–C11": 1.47, "C11–H12": 1.39, "Rh1–O15": 2.08, "C10–O15": 1.37, "C16–C20": 1.51, "Rh1–O21": 2.01, "C20–O21": 1.29, "C20–C22": 1.4, "C22–C24": 1.41, "C24–C25": 1.51, "Rh1–O29": 2.02, "C24–O29": 1.28, "C30–C34": 1.52, "Rh1–O35": 2.04, "C34–O35": 1.41, "C34–C36": 1.47, "C36–C38": 1.45, "C38–C39": 1.51, "Rh1–O43": 2.07, "C38–O43": 1.38}, "bader_charge_e": -0.6, "bader_charges_e": {"Rh1": 1.36, "C2": 0.01, "C6": 0.79, "O7": -1.05, "C8": -0.11, "C10": 0.51, "C11": -0.09, "O15": -0.99, "C16": 0.02, "C20": 0.72, "O21": -1.05, "C22": -0.05, "C24": 0.76, "C25": 0.02, "O29": -1.04, "C30": 0.03, "C34": 0.43, "O35": -0.96, "C36": -0.07, "C38": 0.48, "C39": 0.02, "O43": -0.97}, "work_function_eV": {"the_layer_alone": 5.48, "with_it": 3.84}, "wavenumbers_cm-1": "669i 19 46 53 63 83 85 99 100 107 113 122 124 164 166 178 184 197 214 226 231 244 244 253 256 263 269 282 296 314 316 322 333 361 379 391 413 431 435 442 451 475 486 508 540 549 555 579 590 630 645 651 662 681 697 766 786 799 817 854 867 880 926 927 928 938 983 991 993 1003 1003 1010 1012 1016 1018 1040 1051 1058 1131 1140 1184 1188 1205 1224 1231 1256 1335 1339 1342 1345 1347 1364 1379 1384 1390 1397 1402 1415 1416 1417 1419 1421 1427 1430 1453 1466 1488 1507 1542 2841 2866 2924 2933 2935 2953 2954 2989 2998 3001 3009 3013 3015 3019 3033 3039 3052 3053 3076 3112", "to_the_nearest_spectators_Å": ["C30–H(l) 2.64", "H37–H(l) 2.76", "H9–H(l) 2.77"], "structure_Å": "Rh1 0.00 0.00 3.14; C2 -3.98 1.12 3.57; H3 -4.62 1.91 3.14; H4 -4.11 1.07 4.67; H5 -4.31 0.16 3.15; C6 -2.54 1.32 3.24; O7 -1.70 0.73 3.99; C8 -2.18 2.20 2.15; H9 -2.91 3.03 2.12; C10 -0.79 2.67 2.01; C11 -0.41 4.03 2.38; H12 -0.21 4.99 1.39; H13 -1.16 4.59 2.95; H14 0.61 4.11 2.77; O15 0.20 1.72 1.99; C16 0.42 -2.81 6.33; H17 1.18 -2.94 7.10; H18 0.37 -3.70 5.69; H19 -0.57 -2.71 6.82; C20 0.67 -1.59 5.48; O21 -0.10 -1.51 4.46; C22 1.68 -0.69 5.85; H23 2.27 -0.94 6.73; C24 1.98 0.53 5.21; C25 3.12 1.38 5.72; H26 2.80 2.43 5.77; H27 3.48 1.05 6.69; H28 3.95 1.33 4.99; O29 1.38 1.02 4.20; C30 -2.52 -2.74 3.09; H31 -2.61 -3.84 3.16; H32 -2.22 -2.34 4.08; H33 -3.49 -2.33 2.81; C34 -1.46 -2.36 2.07; O35 -1.34 -0.97 1.94; C36 -0.16 -3.05 2.13; H37 -0.22 -4.07 2.53; C38 1.16 -2.47 2.13; C39 2.28 -3.24 2.78; H40 2.12 -4.33 2.74; H41 3.26 -3.00 2.31; H42 2.37 -2.92 3.84; O43 1.42 -1.12 2.13; Rh(s) -2.23 1.58 0.04; Rh(s) -0.76 3.88 0.15; Rh(s) 0.57 1.57 -0.06; Rh(s) -2.09 -3.03 0.12; Rh(s) -0.85 -0.71 -0.08; Rh(s) 0.60 -3.08 0.11; Rh(s) 1.88 -0.74 0.03; H(l) -3.49 -3.89 0.93; H(l) 0.55 -6.20 0.95; H(l) -3.46 5.48 0.95"}}, "notes": ["In RPBE the reactant lies above the free molecule at this structure, so barriers and rates from that state mean little there."], "doubts": ["The barrier to getting through the layer from the gas has no estimate here, and may be what limits this step."], "run_times": ["a search for a fragment's layers with the learned potential PET-MAD (137 atoms): 1,607 s on 16 vCPUs (AMD EPYC).", "anneals by molecular dynamics, and relaxations with a learned potential, and not DFT (108 atoms): 67 s on one shared H100.", "relaxations with a learned potential, and not DFT (108 atoms): 1 s on one shared H100.", "rev-vdW-DF2 relaxation of a slab in our DFT code, 4 runs (108 atoms): 54 to 100 s each on 16 vCPUs (AMD EPYC, Intel Xeon).", "rev-vdW-DF2 single point on a slab in our DFT code, with a search for lower electronic states, 3 runs (108 atoms): 49 to 878 s each on 16 vCPUs (AMD EPYC).", "a search for a fragment's poses with the learned potential PET-MAD (143 atoms): 920 s on 16 vCPUs (AMD EPYC).", "a search for a step's saddles with the learned potential PET-MAD, 2 runs (143 to 151 atoms): 905 to 1,921 s each on 16 vCPUs (AMD EPYC).", "a search for a fragment's poses among spectators with the learned potential PET-MAD (151 atoms): 548 s on 16 vCPUs (AMD EPYC).", "rev-vdW-DF2 search for a saddle and its ends in our DFT code, with the learned potential PET-MAD choosing the steps (151 atoms): 1,933 s on 16 vCPUs (AMD EPYC).", "r²SCAN+rVV10 single point on a slab in our DFT code, with a search for lower electronic states, 2 runs (108 to 151 atoms): 271 to 442 s each on 16 vCPUs (AMD EPYC).", "optB88-vdW single point on a slab in our DFT code, with a search for lower electronic states, 2 runs (108 to 151 atoms): 90 to 204 s each on 16 vCPUs (AMD EPYC).", "RPBE single point on a slab in our DFT code, with a search for lower electronic states, 2 runs (108 to 151 atoms): 100 to 110 s each on 16 vCPUs (AMD EPYC).", "a run of our DFT code that needed more memory (151 atoms): 1,015 s on 16 vCPUs (AMD EPYC).", "rev-vdW-DF2 single point on a slab in our DFT code, with a search for lower electronic states (151 atoms): 434 s on 32 vCPUs (AMD EPYC).", "rev-vdW-DF2 force constants of an adsorbate by finite differences in our DFT code, 8 runs (151 atoms): 1,115 to 1,642 s each on 16 vCPUs (AMD EPYC)."]}